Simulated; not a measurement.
{"formula": "RbCu(SeO4)2", "space_group": "C2/m", "property": "orbital make-up of the electronic states", "method": {"name": "r²SCAN, with Löwdin's projections of the states", "program": "our DFT code", "known_error": "In our tests on 61 crystals, our DFT code and VASP agreed within 0.05 eV on a centre and 1 point on a share nine times in ten, but another choice of orbitals often changes a share by 10 to 60% of itself, and typically moves a centre by 0.1 eV, or by 0.3 for an early metal's d and 0.7 for a metal's p."}, "notes": ["Our DFT code projects the states on free atoms' orbitals, made orthogonal by Löwdin's method, and our own script averages over energy, so counts and shares are approximate.", "A shell's centre is the mean energy of the middle 80% of its filled states, over all its element's atoms, and its marks are the means around their 10% and 90% points. Its count includes its share of the bonds, so a formally empty shell has one too.", "What a shell has below the lowest energy that is counted, as in the 2s bands of N, O and F, is left out, so its count can be short.", "Energies are from the valence-band top, and states are counted down to −12 eV, or −17 for Rb 4p. A shell may have gaps between its marks, so its centre is a mean and needn't be a level. Weight in a distant band can pull a mark far out, and the centre too.", "The shares of the highest filled and the lowest empty state are means over any states that are degenerate with them. Those within 0.3 eV can differ, since a flatter band nearby can outweigh that state.", "The rest of the states lies in shells that aren't named, such as most elements' outer s, or in no orbital, as between the atoms. Most metals' empty p shells aren't projected on, so their neighbours' counts and shares take in part of that weight.", "These states are calculated without spin–orbit coupling, which would split Rb 4p and Se 4p.", "The remaining notes are on the crystal's structure and ground state.", "In our tests on oxides and fluorides of Cu or Ag that is beyond divalent, the gap in r²SCAN was typically 45 to 65% narrower than HSE06's, which may itself be too wide."], "values": {"filled_shells": {"Rb 4p": {"electrons_per_atom": 6.0, "centre_eV": -7.61, "lower_mark_eV": -7.7, "upper_mark_eV": -7.2}, "Cu 3d": {"electrons_per_atom": 9.0, "centre_eV": -2.71, "lower_mark_eV": -5.2, "upper_mark_eV": -1.1}, "Se 4p": {"electrons_per_atom": 1.4, "centre_eV": -5.31, "lower_mark_eV": -6.6, "upper_mark_eV": -2.6}, "O 2p": {"electrons_per_atom": 4.8, "centre_eV": -2.33, "lower_mark_eV": -6.3, "upper_mark_eV": -0.4}}, "shares_within_0.3_eV_of_the_valence_band_top_percent": {"O 2p": 91, "Cu 3d": 7, "the rest": 1}, "shares_within_0.3_eV_of_the_conduction_band_bottom_percent": {"O 2p": 57, "Cu 3d": 36, "Se 4p": 1, "the rest": 6}, "shares_of_the_highest_filled_state_percent": {"O 2p": 93, "Cu 3d": 6, "the rest": 1}, "shares_of_the_lowest_empty_state_percent": {"O 2p": 58, "Cu 3d": 35, "Se 4p": 1, "the rest": 6}}, "structure": {"cell": {"a": 10.728, "b": 5.139, "c": 7.524, "beta": 117.06}, "sites": [["Rb", "2a", 0, 0, 0], ["Cu", "2d", 0, 0.5, 0.5], ["Se", "4i", 0.1905, 0, 0.6455], ["O", "4i", 0.1793, 0, 0.4249], ["O", "4i", 0.3441, 0, 0.8337], ["O", "8j", 0.105, 0.2562, 0.6861]], "relaxed_in": "r²SCAN", "starting_structure": "a calculated one, made by putting other elements into a structure from the Materials Project or the Crystallography Open Database and relaxing it with the learned potential PET-OMat"}, "ground_state": {"method": "r²SCAN", "program": "our DFT code", "energy_above_hull_meV_per_atom": 50, "magnetic_order": "none"}, "notes_on_the_results": {"notes": ["The highest energy at which Rb 4p holds most of the states is −7.44 eV, and the next band begins 0.65 eV above that."]}, "run_times": {"this_property": ["Our DFT code, r²SCAN single point with density of states (12 atoms, 7×7×7 k-mesh, 13×13×13 k-mesh for the density of states): 49 s on 16 vCPUs (Intel Xeon)."]}}